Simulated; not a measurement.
{"formula": "SrHfS3", "space_group": "Pnma", "property": "point defect", "of": {"defect": "La on Sr's site"}, "method": {"name": "HSE06 supercell at one k-point, with the atoms held where r²SCAN left them after a search in PBEsol, and corrected for its size", "program": "VASP 6.6.1, with our DFT code for the band gap and the permittivities, and pydefect 0.10.1 for the correction", "known_error": "Twenty donors' levels were 0.13 eV from measured ones on average, but the eight deeper than 0.1 eV were 0.3 off and the worst 1.2."}, "notes": ["Charges from +1 to −1 were calculated, in a supercell of 60 atoms whose images lie 9.8 Å apart. There, at one mean-value k-point, away from Γ, VASP relaxed ten defect structures with PBEsol, and then, with r²SCAN, the best at each charge that the defect held. A relaxation stops, often at its first step in the second functional, once it is predicted to gain under 4 meV more in the first or 8 meV in the second, and that gain is counted. One that runs out of steps may have up to 50 meV left. The size correction (after Kumagai and Oba) uses a static permittivity of 36 to 40 by axis.", "Only the nearest neighbours are listed, so longer bonds may be left out.", "A shallow level's depth isn't the hybrid's own, since the model takes its mass and permittivity from the study in r²SCAN.", "The remaining notes are on the crystal's structure and ground state.", "The gap in r²SCAN is typically 20 to 30% too narrow, by our tests.", "With spin–orbit coupling a gap in r²SCAN is usually too narrow, so it needn't be nearer the real one than the gap without."], "caution": "Some of these results are doubtful; see the notes after them.", "structure": {"cell": {"a": 7.088, "b": 9.746, "c": 6.741}, "sites": [["Sr", "4c", 0.0768, 0.25, 0.4768], ["Hf", "4a", 0, 0, 0], ["S", "4c", 0.4823, 0.25, 0.5941], ["S", "8d", 0.1981, 0.548, 0.694]], "relaxed_in": "r²SCAN", "starting_structure": "a calculated one from the Materials Project"}, "values": {"host_band_gap_eV": 2.32, "stable_charges": [1, 0], "transition_levels": [{"charges": "+1/0", "above_valence_band_eV": 2.32, "below_conduction_band_eV": 0.0, "kind": "shallow donor"}]}, "ground_state": {"method": "r²SCAN", "program": "our DFT code", "energy_above_hull_meV_per_atom": 7, "magnetic_order": "none"}, "notes_on_the_results": {"notes": ["VASP then ran HSE06 on two of the defect's structures and on the perfect cell, with the atoms held. Those are the states that were stable in r²SCAN or might become so, with any other spin that lay lowest in PBEsol but that neither of the two could hold, and the hybrid hasn't tested any other charge. The valence-band top is the perfect cell's highest level, moved by r²SCAN's step from its k-point to the true top, and the gap of 2.3 eV is HSE06's by our DFT code. These values leave out spin–orbit coupling, which narrows the ground state's gap by 0.11 eV.", "As the Fermi level rises through the gap, the defect's charge goes from +1 to 0. (+1/0) is shallow: no deeper state of its electron was found, and a hydrogen-like model with a calculated band mass of 0.45 free-electron masses binds it by under 0.01 eV. No negative state was found to be stable in the gap.", "Counting from the valence-band top, the study from r²SCAN's energies, in the same gap, has (+1/0) shallow, under 0.01 eV from the conduction-band bottom by a hydrogen-like model.", "At a charge of +1, it has 8 S at 2.91 to 3.29 Å, where Sr had 8 S at 2.97 to 3.36 Å.", "In HSE06 some of the charge is in a band at a charge of 0, so that state is left out.", "Where La has a partly filled d or f shell, its levels are less sure, since its structures and spins come from semilocal functionals, and a hybrid too can misplace such a shell. At a charge of −1 the extra electrons spread widely from each of the search's usual starting structures that settled in PBEsol, whose conduction band lies too low. So four distorted starting structures were relaxed again at a k-point where that band lies 0.26 eV higher. None gave a settled structure with those electrons localised in the gap. A DX centre isn't ruled out.", "These further numbers aren't settled. A state at a charge of 0 isn't counted, since some of the charge is in a band. If it is counted, then by HSE06's own states, at +1 and 0, (+1/0) lies 0.24 eV inside the conduction band. The energy of so spread an electron depends on the cell. At its one k-point, the perfect crystal's lowest empty level lies 0.42 eV above the conduction-band bottom, and the electron gains up to 0.09 eV by exchange with itself.", "The remaining notes are on the crystal's structure and ground state.", "The crystal lies 7 meV per atom above another structure of this formula, one from OQMD in space group Pnma too but with its atoms arranged differently."]}, "run_times": {"this_property": ["Our DFT code, r²SCAN single point (20 atoms, 24 k-points): 33 s on 4 vCPUs (AMD EPYC).", "Our DFT code, HSE06 single point with band energies (20 atoms, 24 k-points, bands at 5 k-points): 4.3 min on 16 vCPUs (AMD EPYC).", "Our DFT code, r²SCAN single point with band energies (20 atoms, 54 k-points, bands at 4 k-points): 37 s on 4 vCPUs (AMD EPYC).", "Our DFT code, r²SCAN DFPT Γ-point phonons, permittivity and Born charges with their ground state (20 atoms, 36 k-points, further k-points of its own for the field's response): 3.1 min on 16 vCPUs (AMD EPYC).", "pydefect, finite-size charge corrections, 10 runs: 2 s each on 4 vCPUs (AMD EPYC), summing to 20 s.", "Its runs, timed or not, include those on the perfect crystal, and the semilocal search for the defect's structures."]}}